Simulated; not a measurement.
{"material": "P6₃/mcm Zr₅Al₃C(10-10) on Pm-3m SrTl(110)", "family": "joints between two conductors", "design": {"substrate": "SrTl", "film": "Zr5Al3C", "fit": 1}, "method": "One abrupt interface between two stoichiometric slabs in vacuum, at 0 K, with the film strained to the substrate. Indices are on the axes of each space group's standard setting. Each crystal was relaxed beforehand in r²SCAN+rVV10 in VASP. The learned potential PET-MAD ranked its faces and endings, and with D3 chose the arrangement, and but for magnetic metals and some other magnets set the film's thinning and inner displacements and each slab's far face, which DFT holds as they are. r²SCAN+rVV10 in our DFT code (PAW, 480 eV, dipole correction) relaxed up to 6 Å on each side of the interface, and the same atoms of each slab alone, for up to three pairs of endings. The values are those of the pair with the highest work of separation less the cost of its two cuts, which is the potential's less what the bare slabs gain in DFT.", "check_against_measurements": {"summary": "The works were compared with published values for 30 pairs. The 6 pairs of solid elements, whose values rest on estimated surface energies, were 0.27 J/m² off (root mean square), but the 24 of a metal on a carbide, nitride or boride, mostly measured as liquid drops and then raised by 28% (the median by which the solid metals' calculated surface energies exceed their liquids' measured surface tensions), were 1.3 J/m² too high on average, and their differences hardly beat predicting none (1.15 against 1.26 J/m²). The work functions of 41 faces, nearly all of elements, were 0.31 eV off, and 0.11 eV too low on average. Works between other compounds, and the distance, are unchecked. About a fifth of the library was added after this comparison: most of its magnets, ordered alloys and semimetals, every crystal of over 24 atoms, and those with Pr, Nd or a noble gas.", "properties": {"work of separation": {"bar": "missed, with an error in a change of 1.18 J/m², against a bar of 0.45 and 1.44 for predicting no change", "least_change_taken_as_resolved": "1.45 J/m²"}, "contact potential": {"bar": "missed, with an error in a change of 0.41 eV, against a bar of 0.30 and 0.82 for predicting no change", "least_change_taken_as_resolved": "0.45 eV"}}}, "warnings": ["Nothing tests how far the two crystals would react in time, or whether this interface could be grown. Other faces, endings or oxygen contents can give very different values."], "substrate": {"formula": "SrTl", "space_group": "Pm-3m", "lattice_lengths_A": [4.033, 4.033, 4.033], "face": "(110)", "cells_in_the_ending": 1, "outer_planes_before_relaxing": "SrTl, SrTl at 2.9 Å", "on_the_relaxed_bare_face": "each element's outermost atom lies at a depth of 0.0 Å for Sr and 0.2 Å for Tl", "bare_work_function_eV": 3.19}, "film": {"formula": "Zr5Al3C", "space_group": "P6_3/mcm", "lattice_lengths_A": [8.297, 8.297, 5.617], "face": "(10-10)", "cells_in_the_ending": 1, "outer_planes_before_relaxing": "Al₂, Zr₂ at 0.5 Å, Zr₂ at 1.3 Å, Zr₂Al₂C₂ at 2.9 Å", "on_the_relaxed_bare_face": "each element's outermost atom lies at a depth of 0.0 Å for Al, 0.4 Å for Zr and 2.9 Å for C", "note": "The lattice lengths are the unstrained crystal's, and the bare levels the strained film's.", "bare_work_function_eV": 4.59}, "fit": "1 cell of Zr₅Al₃C(10-10) on 2 of SrTl(110), with [0001] along [1-10], in 46.0 Å² and 56 atoms; the film is strained by +1.5% and −2.8% in the plane and +0.3% along its normal", "values": {"work_of_separation_J_per_m2": 1.8, "shortest_distance_across_A": 2.81, "contact_potential_eV": 1.39}, "standard_errors": {}, "definitions": {"work_of_separation_J_per_m2": "The energy to part the interface into two relaxed slabs, with the film still strained.", "shortest_distance_across_A": "The shortest distance between an atom of the substrate and one of the film.", "contact_potential_eV": "The film's work function less the substrate's, on the bare faces that join."}, "search": ["the learned potential PET-MAD, with D3's dispersion, relaxed 32 placings, and has a work of separation of 1.98 J/m² for this one", "SrTl ends, before relaxing and in one cell of its face, in SrTl, SrTl at 2.9 Å", "Zr₅Al₃C ends, before relaxing and in one cell of its face, in Al₂, Zr₂ at 0.5 Å, Zr₂ at 1.3 Å, Zr₂Al₂C₂ at 2.9 Å"], "other_endings": [], "bonding": "shortest distance across 2.81 Å (Al–Tl, the film's atom first); contacts within 1.17 times their covalent radii and 0.7 Å of both atoms' shortest: Al–Tl 2.2 per nm² at 2.81 Å, Zr–Tl 8.7 per nm² at 3.14–3.49 Å, Al–Sr 4.3 per nm² at 3.29–3.39 Å, Zr–Sr 6.5 per nm² at 3.64–3.69 Å", "structure": {"cell_A": [[0.0, 5.704, 0.0], [-8.066, 0.0, 0.0], [0.0, 0.0, 40.32]], "symbols": "Sr Tl Sr Tl Sr Tl Sr Tl Sr Tl Sr Tl Sr Tl Sr Tl Sr Tl Sr Tl Al Al Zr Zr Zr Zr Zr Zr Al Al C C Zr Zr Zr Zr Al Al Al Al Zr Zr Zr Zr Zr Zr Al Al C C Zr Zr Zr Zr Al Al", "substrate_atoms": 20, "positions_from_the_learned_potential_A": [[-4.03, 0.01, 6.74], [-2.02, 2.87, 6.95], [-4.04, 2.85, 9.73], [-2.01, 0.0, 9.56], [-4.03, 0.0, 12.53], [-2.02, 2.85, 12.53], [-4.04, 2.87, 15.35], [-1.9, 5.7, 15.26], [-4.0, 0.03, 17.86], [-2.26, 2.9, 18.83], [-0.0, 0.01, 6.74], [-6.05, 2.87, 6.95], [-0.0, 2.85, 9.73], [-6.05, 0.0, 9.56], [0.0, 0.0, 12.53], [-6.05, 2.85, 12.53], [-0.04, 2.85, 15.54], [-6.18, 0.03, 15.28], [-7.97, 5.64, 18.43], [-5.86, 2.79, 18.25], [-3.35, 2.51, 33.58], [-6.54, 5.49, 33.58], [-0.91, 3.99, 33.15], [-0.92, 1.14, 32.92], [-4.02, 5.41, 32.22], [-5.88, 2.58, 32.22], [-3.13, 2.54, 30.67], [-6.77, 5.44, 30.68], [-0.17, 2.71, 30.68], [-1.67, 5.27, 30.68], [-4.95, 3.99, 30.66], [-4.95, 1.14, 30.65], [-5.87, 2.58, 29.06], [-4.03, 5.41, 29.06], [-0.92, 4.0, 28.21], [-0.92, 1.14, 28.38], [-6.56, 5.48, 27.79], [-3.34, 2.5, 27.79], [-7.38, 2.5, 26.38], [-2.53, 5.48, 26.38], [-4.95, 3.99, 25.96], [-4.95, 1.14, 25.79], [-8.05, 5.4, 25.12], [-1.84, 2.57, 25.11], [-7.17, 2.55, 23.48], [-2.74, 5.43, 23.51], [-4.21, 2.7, 23.47], [-5.68, 5.28, 23.47], [-0.92, 3.99, 23.53], [-0.91, 1.14, 23.53], [-1.86, 2.55, 21.94], [-8.05, 5.42, 21.99], [-4.93, 4.01, 20.93], [-5.0, 1.16, 21.17], [-2.5, 5.46, 20.68], [-7.48, 2.65, 20.54]], "relaxed_positions_A": [[-4.03, 0.01, 6.74], [-2.02, 2.87, 6.95], [-4.04, 2.85, 9.73], [-2.01, 0.0, 9.56], [-4.03, 0.0, 12.53], [-2.02, 2.85, 12.53], [-4.07, 2.86, 15.37], [-1.94, 5.68, 15.27], [-4.04, 0.02, 17.88], [-2.37, 2.85, 18.95], [-0.0, 0.01, 6.74], [-6.05, 2.87, 6.95], [-0.0, 2.85, 9.73], [-6.05, 0.0, 9.56], [0.0, 0.0, 12.53], [-6.05, 2.85, 12.53], [-0.06, 2.83, 15.59], [-6.17, 0.01, 15.29], [-8.04, 5.62, 18.44], [-5.88, 2.81, 18.31], [-3.28, 2.52, 33.68], [-6.47, 5.5, 33.68], [-0.84, 4.01, 33.25], [-0.85, 1.15, 33.02], [-3.95, 5.42, 32.33], [-5.81, 2.59, 32.33], [-3.06, 2.55, 30.77], [-6.7, 5.45, 30.78], [-0.09, 2.72, 30.78], [-1.6, 5.28, 30.78], [-4.88, 4.01, 30.76], [-4.88, 1.15, 30.75], [-5.8, 2.59, 29.16], [-3.96, 5.42, 29.16], [-0.84, 4.01, 28.31], [-0.85, 1.15, 28.48], [-6.49, 5.5, 27.89], [-3.27, 2.51, 27.89], [-7.3, 2.51, 26.48], [-2.46, 5.49, 26.48], [-4.88, 4.0, 26.07], [-4.88, 1.16, 25.89], [-7.99, 5.41, 25.2], [-1.78, 2.59, 25.2], [-7.09, 2.55, 23.56], [-2.67, 5.44, 23.6], [-4.14, 2.7, 23.56], [-5.62, 5.31, 23.56], [-0.86, 4.0, 23.6], [-0.85, 1.15, 23.61], [-1.79, 2.57, 22.06], [-7.98, 5.43, 22.08], [-4.87, 3.99, 21.03], [-4.95, 1.19, 21.26], [-2.45, 5.47, 20.75], [-7.43, 2.63, 20.64]], "largest_force_eV_per_A": 0.069}, "run_times": ["structure search with the learned potential PET-MAD and D3 (56 atoms): 125 s on 16 vCPUs (AMD EPYC).", "r²SCAN+rVV10 relaxation of a slab in our DFT code, 3 runs (20 to 56 atoms): 22 to 114 s each on 16 vCPUs (AMD EPYC, Intel Xeon).", "r²SCAN+rVV10 single point of a slab in our DFT code, 3 runs (20 to 56 atoms): 13 to 80 s each on 16 vCPUs (AMD EPYC, Intel Xeon)."]}